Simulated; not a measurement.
{"formula": "UVP", "space_group": "Pnma", "property": "Bader charges", "method": {"name": "r²SCAN, with Bader's analysis of the density", "program": "our DFT code", "known_error": "In our tests on over 100 crystals, our DFT code's and VASP's mean charges of an element differed by 0.01 e in the median, and by about 0.3 e at most, in perchlorates, where our DFT code's match a calculation with all the electrons."}, "notes": ["A Bader charge is not an oxidation state: in a salt it's usually smaller, and in an alloy it also counts how the atoms share the space.", "Our own script averages the atoms' charges, and gives any maximum of the density on a bond between two like atoms of a non-metal or metalloid to those atoms.", "Electrons between the atoms, as in an electride, count as an atom's unless the density has a maximum there.", "The values leave out spin–orbit coupling.", "The remaining notes are on the crystal's structure and ground state.", "A partly filled 5f shell has several states in r²SCAN, and a calculation can end in one that is up to 0.1 eV per atom above the lowest, with another gap and another ranking of the magnetic orders. In our tests, r²SCAN's volumes for metals with moments on uranium ran from 4% too small to 7% too large.", "DFT can miss strong correlation in the 5f bands of uranium, so the real states at the Fermi level may be quite different.", "r²SCAN can give a metal moments that are too large, or that the real one lacks, and can choose the wrong order."], "caution": "The crystal's structure or ground state is in some doubt; see the notes after the results.", "values": {"mean_charges_e": {"U": 0.78, "V": 0.8, "P": -1.58}, "mean_basin_volumes_Å3": {"U": 18.7, "V": 11.2, "P": 17.9}}, "structure": {"cell": {"a": 7.269, "b": 3.486, "c": 7.562}, "sites": [["U", "4c", 0.0168, 0.25, 0.1268], ["V", "4c", 0.1254, 0.25, 0.5676], ["P", "4c", 0.2985, 0.25, 0.8581]], "relaxed_in": "r²SCAN", "starting_structure": "a calculated one from the Alexandria database"}, "ground_state": {"method": "r²SCAN", "program": "our DFT code", "energy_above_hull_meV_per_atom": 73, "magnetic_order": "ferromagnetic", "kind_of_order_is_decided_in_this_method": false}, "notes_on_the_results": {"notes": ["The remaining notes are on the crystal's structure and ground state.", "The ground state's moments on uranium are the spins alone, without the orbital moments that spin–orbit coupling brings. The real moments on uranium, and their order, may be quite different, and in many such metals they vanish.", "The magnetic order is undecided, since the lowest states are too close to rank with confidence."]}, "run_times": {"this_property": ["Our DFT code, r²SCAN single point with Bader charges (12 atoms, 500 k-points, spin-polarised): 48 s on 16 vCPUs (AMD EPYC)."]}}